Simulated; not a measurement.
{"formula": "Na3GaB4O9", "space_group": "P2_1/m", "property": "lattice thermal conductivity", "of": {"temperature_K": 300}, "method": {"name": "the phonons' Boltzmann equation with three-phonon, four-phonon and isotope scattering, and wave-like tunnelling between branches, on forces from r²SCAN", "program": "The DFT code, phono3py 4.13 and FourPhonon 1.3, with our own scripts for the force constants", "known_error": "In our test of r²SCAN near 300 K on 44 crystals that are bonded in three dimensions, it lay typically 13% above single crystals' measured values and 50% above polycrystals', and one in ten was off by a factor of 2."}, "notes": ["The conductivity is a mean over directions, for the perfect lattice as it is at 0 K, whether or not that survives to this temperature.", "The force constants were fitted to the forces in 70 randomly displaced supercells, with Born charges found by perturbation theory with r²SCAN.", "The strongest bonds set the cubic forces' share, which says little of a loosely held atom.", "The carriers' medians are weighted by the heat that each mode carries, and that of the free path needn't be the product of the other two. These medians follow whichever modes still carry the heat, so more scattering can raise them.", "Branches are counted from the lowest at each wavevector.", "The phonons' mesh has 175 wavevectors, and a listed mode's share of the heat is that of all its equivalent wavevectors together. The modes nearest Γ also stand for the longer waves that the mesh misses, so their shares, and those of the lowest frequencies, depend on the mesh.", "Tunnelling between branches is in the conductivity, and is left out of the shares of the heat and of the medians.", "An element's sites are numbered in the order in which the structure lists them.", "Wavevectors q are in the reciprocal axes of the conventional cell.", "The remaining notes are on the crystal's structure and ground state.", "The gap in r²SCAN is typically 20 to 30% too narrow, by our tests."], "values": {"conductivity_W_per_m_K": 3.0, "conductivity_by_axis_W_per_m_K": {"a": 2.3, "b": 3.4, "c": 3.6}, "principal_conductivities_W_per_m_K": [2.0, 3.4, 3.7], "isotopically_pure_conductivity_W_per_m_K": 3.1, "conductivity_in_100_nm_grains_W_per_m_K": 2.3, "conductivity_by_axis_within_one_100_nm_grain_W_per_m_K": {"a": 1.6, "b": 2.6, "c": 2.7}, "frequency_below_which_heat_is_carried_in_100_nm_grains_cm-1": {"50%": 66, "90%": 166}, "percent_of_heat_by_the_lowest_three_branches_in_100_nm_grains": 74, "lattice_thermal_diffusivity_mm2_per_s": 1.3, "isochoric_heat_capacity_MJ_per_m3_K": 2.37, "heat_carriers": {"median_free_path_nm": 27, "median_speed_km_per_s": 3.2, "median_lifetime_ps": 7.3, "percent_of_heat_capacity_that_carries_half_the_heat": 0.51}, "frequency_below_which_heat_is_carried_cm-1": {"50%": 58, "90%": 129}, "percent_of_heat_by_frequency_cm-1": {"0 to 25": 9, "25 to 50": 32, "50 to 75": 29, "75 to 100": 13, "100 to 125": 7, "125 to 150": 2, "150 to 175": 2, "175 to 200": 1, "200 to 225": 1, "over 225": 4}, "percent_of_heat_by_branch": {"1": 29, "2": 33, "3": 19, "4": 2, "5": 2, "6": 2, "7 to 102": 13}, "modes_that_carry_the_most_heat": [{"branch": 2, "at": "q = (1/7, 0, 0)", "equivalent_wavevectors": 2, "frequency_cm-1": 21, "speed_km_per_s": 2.7, "lifetime_ps": 74, "percent_of_heat": 4.4}, {"branch": 1, "at": "q = (0, 1/5, 0)", "equivalent_wavevectors": 2, "frequency_cm-1": 23, "speed_km_per_s": 3.2, "lifetime_ps": 42, "percent_of_heat": 3.4}, {"branch": 1, "at": "q = (0, 0, 1/5)", "equivalent_wavevectors": 2, "frequency_cm-1": 29, "speed_km_per_s": 3.1, "lifetime_ps": 33, "percent_of_heat": 3.4}, {"branch": 3, "at": "q = (0, 0, 1/5)", "equivalent_wavevectors": 2, "frequency_cm-1": 61, "speed_km_per_s": 6.1, "lifetime_ps": 8.2, "percent_of_heat": 3.3}, {"branch": 3, "at": "q = (0, 1/5, 0)", "equivalent_wavevectors": 2, "frequency_cm-1": 49, "speed_km_per_s": 5.7, "lifetime_ps": 11, "percent_of_heat": 2.9}, {"branch": 1, "at": "q = (1/7, 1/5, 0)", "equivalent_wavevectors": 4, "frequency_cm-1": 36, "speed_km_per_s": 3.3, "lifetime_ps": 19, "percent_of_heat": 2.9}, {"branch": 2, "at": "q = (1/7, 1/5, −1/5)", "equivalent_wavevectors": 4, "frequency_cm-1": 55, "speed_km_per_s": 3.9, "lifetime_ps": 12, "percent_of_heat": 2.8}, {"branch": 2, "at": "q = (0, 0, 1/5)", "equivalent_wavevectors": 2, "frequency_cm-1": 40, "speed_km_per_s": 3.9, "lifetime_ps": 16, "percent_of_heat": 2.6}], "heat_capacity_weighted_anharmonic_linewidth_percent_of_frequency": 2.4, "cubic_forces_at_classical_thermal_displacements_percent_of_harmonic": 13, "four_phonon_percent_of_heat_carrying_phonons_scattering": 9, "tunnelling_percent_of_conductivity": 12}, "structure": {"cell": {"a": 6.216, "b": 8.688, "c": 6.794, "beta": 99.28}, "sites": [["Na", "2e", 0.0767, 0.25, 0.0045], ["Na", "4f", 0.2477, 0.5332, 0.3231], ["Ga", "2e", 0.2925, 0.25, 0.6343], ["B", "2e", 0.484, 0.25, 0.2798], ["B", "2e", 0.6229, 0.25, 0.9719], ["B", "4f", 0.2541, 0.5446, 0.7804], ["O", "2e", 0.2824, 0.25, 0.3635], ["O", "2e", 0.4335, 0.25, 0.0656], ["O", "2e", 0.576, 0.25, 0.7586], ["O", "4f", 0.137, 0.0867, 0.72], ["O", "4f", 0.2346, 0.6106, 0.9602], ["O", "4f", 0.3839, 0.6081, 0.6553]], "relaxed_in": "r²SCAN", "starting_structure": "a measured one from the Crystallography Open Database"}, "ground_state": {"method": "r²SCAN", "program": "dft", "energy_above_hull_meV_per_atom": 0, "magnetic_order": "none"}, "notes_on_the_results": {"notes": ["The direction of the lowest principal value lies 14° from the normal to b and c.", "The conductivity would be 11% higher without four-phonon scattering, and unchanged in the relaxation-time approximation.", "Our own correction for the longest sound waves, which phono3py's mesh samples poorly, gives 18% of the conductivity.", "The grains' walls are taken to scatter every phonon. The conductivity in grains includes 0.35 W/(m K) of tunnelling, which was calculated again with the walls' scattering added to the modes' widths. The values by axis within one grain include tunnelling.", "Tunnelling isn't calculated again for the mean values without four-phonon scattering and with one isotope of each element, but is held at 0.35 W/(m K).", "By the fitted force constants, the lowest optical mode at Γ is 95 cm⁻¹, with 56% of its kinetic energy on Na (36% on Na1 and 20% on Na2), 25% on O (20% on O5) and 15% on Ga; and the lowest mode of the waves that double the cell, at q = (1/2, 0, 0), is 50 cm⁻¹, moving the atoms mostly along b, with 47% of its kinetic energy on O (12% on O6), 27% on Ga, 14% on B and 12% on Na (12% on Na2). A mode can be low because its atoms are heavy, so these shares needn't show which atom is held most loosely.", "A separate calculation of its harmonic spectrum, by frozen waves, found no imaginary mode at its own wavevectors."]}, "run_times": {"this_property": ["Drawing of randomly displaced supercells: 6 s on 4 vCPUs (AMD EPYC).", "r²SCAN single point, 74 runs: from 7 s (136 atoms, 2 k-points) to 31 s (170 atoms, 6 k-points) on 16 vCPUs, summing to 18 min.", "r²SCAN DFPT permittivity and Born charges with their ground state (34 atoms, 36 k-points, further k-points of its own for the field's response): 22 s on 16 vCPUs (AMD EPYC).", "phono3py and FourPhonon, phonon Boltzmann transport with three-phonon scattering and randomly sampled four-phonon processes, after a fit of force constants to given forces (34 atoms, 175 three-phonon q-points): 15 min on 16 vCPUs (AMD EPYC).", "Together these used 8.8 vCPU-hours."]}}